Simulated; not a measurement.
{"formula": "ZrNi9Sn2", "space_group": "P4/mmm", "property": "relaxed structure and formation energy", "method": {"name": "r²SCAN", "program": "dft", "known_error": "On alloys and other crystals with few anions or none in our tests, it missed measured formation enthalpies by 0.05 eV per atom and volumes by 1.5% on average. Its competing phases and elements may have used any of our builds. Put on one zero, their energies agreed within 0.13 meV per atom in nine of ten, but about one magnetic run in fifty ended in another state."}, "notes": ["A learned potential took the relaxation's first steps, and DFT finished it. No distortion of lower symmetry was looked for, except any that an order of spins or orbitals brings, so the crystal may be unstable against one.", "The values with spin–orbit coupling rest on a further run, with no atom moved. All the others leave it out.", "The hull is built from a list of measured and predicted phases of these elements, in the same method. Most of those were relaxed by a learned potential and then loosely by DFT, which in a few left the potential's cell as it was.", "In our tests the cohesive energies of 22 transition metals missed by 0.4 eV per atom on average, and a compound carries its elements' errors in proportion.", "The states at the Fermi level are averaged over about 0.1 eV.", "A label such as Ni1 counts that element's sites, in the structure's order.", "The formation energy is relative to ω-Zr (lower in r²SCAN than its usual form), ferromagnetic fcc Ni and grey Sn.", "Our list of phases has no other structure of this formula, so none was compared.", "r²SCAN puts grey tin, the reference for Sn, about 0.1 eV per atom too far below white tin, the metal (against the real difference in Mehl et al., arXiv:2010.07168). So a metal's formation energy can be about 0.1 eV too high for each Sn atom, as our fit to measured intermetallics also finds, with a wide scatter. That changes its energy above the hull only where elemental Sn is a competing phase."], "values": {"formation_energy_eV_per_atom": -0.229, "energy_above_hull_meV_per_atom": 12, "cohesive_energy_eV_per_atom": 4.74, "band_gap_eV": 0.0, "states_at_fermi_level_per_eV_per_atom": 0.32, "unenhanced_sommerfeld_coefficient_mJ_per_K2_per_mol_of_atoms": 0.74, "density_g_per_cm3": 9.39, "volume_Å3_per_atom": 12.63, "magnetic_order": "none", "formation_energy_with_spin_orbit_eV_per_atom": -0.228, "band_gap_with_spin_orbit_eV": 0.0, "states_at_fermi_level_with_spin_orbit_per_eV_per_atom": 0.32, "dimensions_of_bonding": 3, "is_polar": false, "nearest_neighbours_Å": {"Ni–Ni": 2.59, "Ni–Sn": 2.61, "Zr–Ni": 2.62}, "neighbours": {"Zr": "12 Ni at 2.62 Å [cuboctahedron]", "Ni1": "8 Ni at 2.62 Å and 4 Zr at 2.62 Å [cuboctahedron]", "Ni2": "8 Ni (4 at 2.59 and 4 at 2.62 Å) and 4 Sn at 2.61 Å [cuboctahedron]", "Ni3": "8 Ni (4 at 2.59 and 4 at 2.62 Å) and 4 Sn at 2.62 Å [cuboctahedron]", "Ni4": "2 Sn at 2.61 Å, 2 Zr at 2.62 Å and 8 Ni at 2.62 Å [cuboctahedron]", "Sn": "12 Ni (8 at 2.61 and 4 at 2.62 Å) [cuboctahedron]"}, "shortest_distances_of_other_pairs_Å": {"Sn–Sn": 3.67, "Zr–Sn": 3.68, "Zr–Zr": 3.71}, "lowest_mixture_of_other_formulas": [{"formula": "ZrNi5", "space_group": "F-43m", "share_of_atoms": 0.5, "formation_energy_eV_per_atom": -0.302, "structure_is_from": "the Materials Project"}, {"formula": "Ni3Sn2", "space_group": "Pnma", "share_of_atoms": 0.417, "formation_energy_eV_per_atom": -0.215, "structure_is_from": "the Materials Project"}, {"formula": "Ni", "share_of_atoms": 0.083}], "energy_above_that_mixture_meV_per_atom": 12}, "structure": {"cell": {"a": 3.708, "c": 11.023}, "sites": [["Zr", "1a", 0, 0, 0], ["Ni", "1c", 0.5, 0.5, 0], ["Ni", "2e", 0, 0.5, 0.5], ["Ni", "2h", 0.5, 0.5, 0.3355], ["Ni", "4i", 0, 0.5, 0.1676], ["Sn", "2g", 0, 0, 0.3337]], "relaxed_in": "r²SCAN", "before_relaxation": {"source": "a calculated one from the Alexandria database", "space_group": "P4/mmm", "cell": {"a": 3.752, "c": 11.151}, "sites": [["Zr", "1a", 0, 0, 0], ["Ni", "1c", 0.5, 0.5, 0], ["Ni", "2e", 0, 0.5, 0.5], ["Ni", "2h", 0.5, 0.5, 0.3352], ["Ni", "4i", 0, 0.5, 0.1676], ["Sn", "2g", 0, 0, 0.3337]]}}, "notes_on_the_results": {"notes": ["The relaxed crystal is itself among the listed phases, one from Alexandria.", "No lower state came from starting with parallel or opposed spins."]}, "run_times": {"relaxation_and_ground_state": ["The learned potential PET-OMat, first guess at the structure, which DFT may not use (12 atoms): 10 s on 4 vCPUs (AMD EPYC).", "r²SCAN single point, 10 runs (12 atoms): from 11 s (196 k-points, light settings) to 33 s (196 k-points, spin-polarised, light settings) on 4 vCPUs (AMD EPYC), summing to 3.0 min.", "r²SCAN single point, 2 runs (24 atoms, spin-polarised, light settings): 18 s (98 k-points) and 27 s (100 k-points) on 16 vCPUs (AMD EPYC).", "r²SCAN relaxation (12 atoms, 256 k-points, 5 steps): 10 s on 16 vCPUs (AMD EPYC).", "r²SCAN single point with band energies (12 atoms, 288 k-points, bands at 149 k-points): 11 s on 16 vCPUs (AMD EPYC).", "r²SCAN single point with density of states (12 atoms, 128 k-points, 1,024-point k-mesh for the density of states): 21 s on 4 vCPUs (AMD EPYC).", "r²SCAN+SOC single point with density of states (12 atoms, 128 k-points, 1,024-point k-mesh for the density of states): 23 s on 16 vCPUs (AMD EPYC).", "Together these used 38 vCPU-minutes."]}}